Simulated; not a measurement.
{"formula": "Mg2MnPd8", "space_group": "C2/m", "property": "magnetic moments under pressure", "method": {"name": "r²SCAN, from cells of slightly less and more volume with the shape and atoms relaxed, at 0 K", "program": "dft", "known_error": "In our tests of r²SCAN on three strongly magnetic metals, the net moment's fall with pressure was within 12% of the measured one in two of them, but three times too small in YFe₂, and in 29 crystals whose d ln m/d ln V was 1 or more, another meta-GGA found no magnetic order in half, and typically differed by a factor of two in the rest."}, "notes": ["The remaining notes are on the crystal's structure and ground state.", "r²SCAN can give a metal moments that are too large, or that the real one lacks, and can choose the wrong order."], "values": {"log_moment_slope_with_log_volume": 0.16, "hydrostatic_bulk_modulus_GPa": 143}, "structure": {"cell": {"a": 13.966, "b": 4.008, "c": 6.209, "beta": 106.37}, "sites": [["Mg", "4i", 0.2768, 0, 0.3475], ["Mn", "2a", 0, 0, 0], ["Pd", "4i", 0.0946, 0, 0.4544], ["Pd", "4i", 0.1782, 0, 0.9115], ["Pd", "4i", 0.3598, 0, 0.8134], ["Pd", "4i", 0.4583, 0, 0.2725]], "relaxed_in": "r²SCAN", "starting_structure": "a calculated one from the Alexandria database"}, "ground_state": {"method": "r²SCAN", "program": "dft", "energy_above_hull_meV_per_atom": 22, "magnetic_order": "antiferromagnetic"}, "notes_on_the_results": {"notes": ["With 2% less and more volume (steps of 0.02 in ln V), and the shape and atoms relaxed, in the same magnetic order, the pressure changes by +3.01 and −2.71 GPa, which is a bulk modulus of 143 GPa. Each 1% of volume changes a by 0.34%, b by 0.33% and c by 0.31%, and the angles too.", "The integral of the spin density's size, which is 0.46 μB per atom, changes by −0.34% when squeezed and by +0.32% when stretched, so d ln m/d ln V is 0.16."]}, "run_times": {"this_property": ["r²SCAN relaxation in a fixed cell, 9 runs (22 atoms, 288 k-points, spin-polarised): from 71 s (1 step) to 2.5 min (3 steps) on 16 vCPUs (Intel Xeon), summing to 15 min."]}}